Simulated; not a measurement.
{"formula": "PuOsB4", "space_group": "Cmmm", "property": "surface energy and work function", "of": {"face": "(1 1 0)", "termination": "2 B, with Pu at 0.45 Å beneath it as cut"}, "method": {"name": "r²SCAN on a slab", "program": "dft", "known_error": "In our r²SCAN tests on four faces of Fe and Ni, work functions were 0.25 to 1.0 eV too low, and Fe's mean surface energy matched measurement; other magnets' are untested."}, "notes": ["The slab was started in the crystal's magnetic order, and no other was tried at the face.", "Its f electrons can settle in other orbitals than the crystal's, which isn't checked directly. In our tests that moved a metal's surface energy by about 0.1 J/m², and made an oxide's far too high.", "The surface stress is rough: in our test on one face of a metal, it went from 0.8 to 1.9 N/m with the mesh and the thickness.", "The moments are sizes, for each element's outermost atoms, however deep those lie. Each is within a sphere whose radius is about 0.4 of its atom's shortest bond, so a change in that bond at the face changes the value by that alone.", "The cut breaks 37.6 Pu–B (2.74 to 2.75 Å), 9.4 B–B (1.79 to 1.83 Å) and 9.4 Pu–Os (2.99 Å) bonds per nm², for the two new faces together.", "The slab is bare and stoichiometric. A learned potential (PET-OMat) chose its cut and starting positions, from which r²SCAN relaxed it. A reconstruction may have been missed, and no other thickness was tried.", "The values leave out spin–orbit coupling.", "The remaining notes are on the crystal's structure and ground state.", "A partly filled 5f shell has several states in r²SCAN, and a calculation can end in one that is up to 0.1 eV per atom above the lowest, with another gap and another ranking of the magnetic orders. In our tests, r²SCAN's volumes for metals with moments on plutonium ran from 6% too small to 10% too large.", "The ground state's moments on plutonium are the spins alone, without the orbital moments that spin–orbit coupling brings. The real moments on plutonium, and their order, may be quite different, and in many such metals they vanish.", "DFT can miss strong correlation in the 5f bands of plutonium, so the real states at the Fermi level may be quite different.", "r²SCAN can give a metal moments that are too large, or that the real one lacks, and can choose the wrong order."], "caution": "Some of these results are doubtful; see the notes after them.", "values": {"surface_energy_J_per_m2": 2.86, "work_function_eV": 3.99, "tensile_surface_stress_averaged_over_directions_N_per_m": 1.6, "outer_atoms_move_out_from_slab_middle_A": {"B": -0.14}, "moment_within_spheres_of_topmost_atoms_μB": {"Pu": 4.49}, "their_moment_within_spheres_in_the_crystal_μB": {"Pu": 4.29}}, "structure": {"cell": {"a": 7.391, "b": 9.452, "c": 3.545}, "sites": [["Pu", "4i", 0, 0.1993, 0], ["Os", "4g", 0.3148, 0, 0], ["B", "4h", 0.124, 0, 0.5], ["B", "4j", 0, 0.4081, 0.5], ["B", "8q", 0.2207, 0.3421, 0.5]], "relaxed_in": "r²SCAN", "starting_structure": "a calculated one from the Materials Project", "slab": {"atoms": 48, "thickness_A": 11.6, "surface_cell": {"a": 6.0, "b": 7.09, "gamma": 90.0}}}, "ground_state": {"method": "r²SCAN", "program": "dft", "energy_above_hull_meV_per_atom": 0, "magnetic_order": "antiferromagnetic"}, "notes_on_the_results": {"notes": ["The final run lies 0.05 J/m² above the end of the relaxation, so it may be in another state of its spins or orbitals, in which the atoms weren't relaxed.", "The final run leaves forces of up to 0.20 eV/Å, so the moves are rough."]}, "run_times": {"this_property": ["The learned potential PET-OMat, first guess at the structure, which DFT may not use (24 atoms): 8 s on 4 vCPUs (Intel Xeon).", "The learned potential PET-OMat, screening and relaxations of candidate slabs, 4 runs: from 52 s (at most 96 atoms, 1 face) to 3.0 min (at most 96 atoms, 9 faces) on 16 vCPUs (AMD EPYC), summing to 7.7 min.", "r²SCAN relaxation in a fixed cell, 3 runs (spin-polarised, cell with vacuum): from 8.2 min (48 atoms, 42 k-points, 7 steps) to 2.8 h (72 atoms, 28 k-points, 7 steps) on 16 vCPUs (Intel Xeon), summing to 3.2 h.", "r²SCAN single point, 6 runs (spin-polarised): from 2.4 min (24 atoms, 960 k-points) to 2.8 h (72 atoms, 60 k-points, cell with vacuum) on 16 vCPUs (Intel Xeon), summing to 3.5 h.", "Together these used 109 vCPU-hours.", "These runs were for 3 cuts of its faces together."]}}